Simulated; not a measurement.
{"material": "amorphous Hf₆₇La₃₃ oxynitride with 36% N", "family": "amorphous high-κ oxides", "design": {"base": "Hf", "second": "La", "second_percent": 33, "third": null, "third_percent": 0, "fourth": null, "fourth_percent": 0, "nitrogen": 36}, "nominal_atomic_percent": {"Hf": 26.22, "La": 12.92, "N": 21.91, "O": 38.95}, "method": "One cell of this glass, which learned potentials quenched from the melt and DFT then relaxed. One cell's values scatter about the glass's. Springs kept the hot anions from pairing. So fast a quench leaves more disorder than a real glass has, and the composition may really crystallise or unmix. VASP then calculated the cells in r²SCAN+rVV10 at one k-point, without spin. A cell counts as relaxed if no force is over 0.15 eV/Å. A learned potential proposes how the ions follow a strain or a field, and directions in which it slides are pinned. That can leave one cell's modulus a fifth too high. The moduli are Voigt's averages, an upper bound. Neighbours are counted within 1.32 times the cation's usual distance to its three nearest anions, and their means are over the cations. The mean bond length averages each kind of bond's median. The formation energy is from the elements' crystals and molecules, whose runs had their own cutoff and k-meshes, with no correction. The electrons' responses are plain r²SCAN's. The spectrum is of independent electrons on a finer mesh, with the empty bands raised by HSE06's shift. Tauc's line is fitted where α is 30,000 to 200,000 per cm, and no gap is given where it ends well below the cells' lowest transitions. The index is at 633 nm, from ε∞ in a finite field, with that spectrum's dispersion.", "check_against_measurements": {"summary": "Against measurements on dense films and bulk glasses of oxides and oxynitrides, this method's mean error, and its root-mean-square error in a change, were: density 1% low and 5% (45 cases); Young's modulus 18% low and 21% (29 cases); index 1% high and 3% (34 cases); dielectric constant κ 3% low and 37% (76 cases); Tauc gap 13% low and 23% (31 cases, and 1 with no value). Over amorphous materials of all sorts, they were 1% high and 2% for 50 bond lengths, and 1% high and 13% for 53 coordination numbers. No formation energy or thermal conductivity was compared.", "properties": {"density": {"bar": "met", "least_change_taken_as_resolved": "12%"}, "Young's modulus": {"bar": "missed, with an error in a change of 21% (23% among films), against a bar of 11% and 64% for predicting no change", "least_change_taken_as_resolved": "26%"}, "refractive index": {"bar": "missed, with an error in a change of 4.1% among films, against a bar of 3.5% and 19% for predicting no change", "least_change_taken_as_resolved": "7%"}, "dielectric constant κ": {"bar": "missed, with an error in a change of 37% (45% among films), against a bar of 15% and 90% for predicting no change", "least_change_taken_as_resolved": "57%"}, "Tauc gap": {"bar": "missed, with an error in a change of 23%, against a bar of 9% and 39% for predicting no change", "least_change_taken_as_resolved": "26%"}, "mean bond length": {"bar": "missed, with an error in a change of 2.7% among films, against a bar of 2% and 22% for predicting no change", "least_change_taken_as_resolved": "4%"}, "mean coordination number": {"bar": "missed, with an error in a change of 13% (15% among films), against a bar of 10% and 69% for predicting no change", "least_change_taken_as_resolved": "17%"}}}, "known_limit": "In the comparison with measurements, five of nine films with much La or Zr had a calculated κ of 1.6 to 1.8 times the measured one, though two of LaLuO₃ had a third too little. So a rise in κ that comes from adding either may not be real.", "atoms_in_the_cell": {"Hf": 27, "La": 12, "N": 22, "O": 39}, "density_g_per_cm3": 8.692, "youngs_modulus_gpa": 127.598, "mean_coordination": 6.154, "mean_bond_length_angstrom": 2.253, "formation_energy_ev_per_atom": -2.989, "bulk_modulus_gpa": 107.58, "shear_modulus_gpa": 48.989, "failures": [], "structure_from_the_learned_potential": {"cubic_cell_side_angstrom": 11.239, "positions_angstrom": {"Hf": [[8.306, 9.291, 4.031], [3.812, 3.444, 5.345], [2.774, 6.51, 3.491], [0.149, 9.939, 3.402], [3.08, 9.741, 4.184], [5.07, 0.173, 0.471], [2.286, 1.26, 9.829], [9.536, 5.761, 7.5], [0.612, 4.593, 5.177], [5.309, 3.559, 10.201], [8.936, 5.127, 4.179], [5.8, 9.066, 6.016], [10.565, 3.367, 9.627], [8.568, 10.524, 6.808], [8.38, 5.921, 11.046], [3.572, 6.655, 6.48], [10.349, 9.035, 9.53], [2.055, 3.908, 7.95], [10.726, 0.655, 0.832], [1.084, 6.722, 9.082], [8.583, 0.326, 9.634], [9.567, 1.688, 3.986], [3.521, 6.065, 10.998], [3.035, 9.346, 8.894], [6.223, 6.105, 5.078], [6.375, 5.45, 8.108], [8.67, 9.219, 0.888]], "La": [[7.88, 2.728, 6.626], [0.419, 8.102, 6.088], [0.621, 0.765, 6.7], [1.735, 2.65, 2.268], [6.316, 8.326, 9.479], [5.743, 0.759, 3.925], [5.592, 8.25, 2.096], [7.987, 2.399, 1.143], [5.151, 4.261, 2.337], [5.168, 0.905, 7.911], [11.151, 6.535, 1.661], [2.056, 9.308, 0.77]], "N": [[7.754, 5.229, 6.232], [7.51, 0.725, 7.968], [4.349, 5.258, 4.532], [1.037, 11.207, 2.126], [9.586, 1.895, 10.472], [1.297, 10.311, 5.093], [10.078, 10.735, 8.4], [0.401, 5.077, 7.691], [5.162, 5.617, 9.768], [1.356, 4.86, 3.2], [6.841, 7.884, 4.391], [1.581, 8.284, 3.007], [8.021, 6.172, 9.064], [5.557, 6.991, 6.933], [2.389, 7.697, 7.791], [3.977, 6.417, 1.77], [7.173, 10.549, 5.214], [10.072, 3.567, 4.753], [3.903, 8.015, 4.841], [1.837, 3.045, 5.924], [3.317, 11.025, 10.727], [10.542, 7.488, 8.2]], "O": [[1.022, 1.907, 0.04], [10.687, 9.928, 0.245], [10.346, 2.19, 2.143], [8.611, 0.107, 0.67], [4.821, 9.702, 7.984], [6.993, 4.941, 3.563], [0.866, 2.333, 8.625], [9.753, 7.533, 11.156], [1.805, 6.277, 5.417], [7.363, 9.024, 7.41], [9.252, 5.439, 2.228], [7.729, 2.138, 3.683], [1.527, 6.859, 11.18], [6.924, 4.222, 0.2], [5.9, 1.45, 10.337], [7.299, 7.486, 0.597], [5.355, 2.26, 5.897], [6.251, 3.435, 8.346], [3.746, 2.576, 3.497], [8.355, 9.51, 10.064], [5.986, 9.78, 0.089], [9.765, 9.332, 5.479], [9.8, 8.534, 2.593], [2.274, 5.087, 9.59], [4.187, 10.3, 2.421], [5.773, 1.645, 1.736], [7.342, 9.773, 2.346], [3.858, 3.919, 0.376], [3.818, 8.126, 10.371], [10.173, 4.863, 10.867], [10.239, 6.21, 5.401], [9.664, 11.022, 3.323], [9.614, 1.011, 5.918], [3.753, 4.68, 7.116], [9.34, 3.762, 8.138], [1.143, 8.988, 9.717], [4.433, 10.644, 5.408], [2.313, 11.234, 8.219], [3.599, 2.558, 9.09]]}}, "structure_relaxed_by_dft": {"cubic_cell_side_angstrom": 11.233, "positions_angstrom": {"Hf": [[8.272, 9.259, 3.989], [3.814, 3.437, 5.345], [2.742, 6.503, 3.491], [0.127, 9.905, 3.443], [3.075, 9.772, 4.184], [5.097, 0.163, 0.48], [2.276, 1.24, 9.836], [9.524, 5.758, 7.496], [0.605, 4.591, 5.194], [5.311, 3.541, 10.19], [8.925, 5.121, 4.185], [5.782, 9.081, 6.014], [10.566, 3.364, 9.632], [8.586, 10.5, 6.782], [8.357, 5.908, 11.026], [3.562, 6.643, 6.482], [10.347, 9.033, 9.541], [2.077, 3.893, 7.967], [10.691, 0.626, 0.942], [1.067, 6.698, 9.104], [8.572, 0.347, 9.632], [9.575, 1.69, 3.978], [3.514, 6.051, 11.003], [3.036, 9.33, 8.906], [6.218, 6.111, 5.06], [6.349, 5.432, 8.082], [8.62, 9.224, 0.861]], "La": [[7.883, 2.718, 6.612], [0.437, 8.098, 6.114], [0.623, 0.762, 6.719], [1.725, 2.629, 2.265], [6.317, 8.313, 9.448], [5.745, 0.777, 3.915], [5.572, 8.237, 2.067], [7.998, 2.432, 1.144], [5.136, 4.254, 2.337], [5.175, 0.894, 7.913], [11.1, 6.543, 1.653], [2.056, 9.312, 0.786]], "N": [[7.755, 5.208, 6.212], [7.508, 0.711, 7.938], [4.327, 5.273, 4.546], [1.079, 11.211, 2.195], [9.58, 1.908, 10.506], [1.293, 10.304, 5.131], [10.08, 10.738, 8.387], [0.422, 5.075, 7.68], [5.154, 5.599, 9.756], [1.338, 4.878, 3.21], [6.807, 7.892, 4.353], [1.546, 8.286, 3.018], [8.0, 6.175, 9.042], [5.556, 6.995, 6.904], [2.381, 7.671, 7.81], [3.968, 6.404, 1.785], [7.178, 10.531, 5.198], [10.067, 3.561, 4.766], [3.865, 8.041, 4.841], [1.843, 3.042, 5.943], [3.357, 10.996, 10.707], [10.533, 7.488, 8.199]], "O": [[1.013, 1.838, 0.075], [10.693, 9.922, 0.266], [10.364, 2.262, 2.163], [8.569, 0.11, 0.635], [4.814, 9.681, 7.961], [6.971, 4.952, 3.547], [0.876, 2.336, 8.656], [9.727, 7.544, 11.131], [1.798, 6.285, 5.425], [7.366, 9.016, 7.381], [9.219, 5.417, 2.221], [7.736, 2.153, 3.716], [1.527, 6.842, 11.203], [6.931, 4.236, 0.208], [5.959, 1.442, 10.331], [7.284, 7.479, 0.58], [5.357, 2.259, 5.894], [6.243, 3.421, 8.338], [3.761, 2.57, 3.504], [8.357, 9.522, 10.039], [6.029, 9.777, 0.072], [9.814, 9.388, 5.367], [9.763, 8.528, 2.578], [2.251, 5.052, 9.618], [4.205, 10.294, 2.395], [5.779, 1.66, 1.728], [7.308, 9.792, 2.339], [3.862, 3.917, 0.363], [3.836, 8.101, 10.379], [10.168, 4.894, 10.832], [10.232, 6.201, 5.394], [9.7, 11.085, 3.104], [9.62, 0.985, 5.888], [3.775, 4.668, 7.121], [9.343, 3.761, 8.142], [1.151, 8.955, 9.724], [4.436, 10.662, 5.394], [2.3, 11.196, 8.234], [3.609, 2.532, 9.109]]}}, "run_times": ["melt and quench on the learned potential PET-MAD-S 1.6 (with VASP's single points, to correct its pressure), 6 runs (97 to 102 atoms): 4,824 to 8,253 s each on 4 vCPUs (AMD EPYC, Intel Xeon).", "r²SCAN+rVV10 relaxation in VASP, 6 runs (97 to 102 atoms): 701 to 2,723 s each on 16 vCPUs (AMD EPYC).", "r²SCAN response to a field in VASP, 4 runs (97 to 102 atoms): 2,261 to 4,122 s each on 16 vCPUs (AMD EPYC, Intel Xeon).", "r²SCAN+rVV10 force constants in VASP, 4 runs (97 to 102 atoms): 931 to 3,068 s each on 16 vCPUs (AMD EPYC).", "r²SCAN+rVV10 elastic constants in VASP, 6 runs (97 to 102 atoms): 1,279 to 4,248 s each on 16 vCPUs (AMD EPYC, Intel Xeon).", "HSE06 levels in VASP, 4 runs (97 to 102 atoms): 360 to 654 s each on 16 vCPUs (AMD EPYC).", "r²SCAN optical spectrum in VASP, 4 runs (97 to 102 atoms): 1,147 to 1,685 s each on 16 vCPUs (AMD EPYC)."]}